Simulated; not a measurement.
{"formula": "SmPO4", "space_group": "P2_1/c", "property": "relaxed structure and ground state", "method": {"name": "revPBE+D3", "program": "our DFT code", "in_general": "The crystal is relaxed with density functional theory in our DFT code, a plane-wave PAW code, using revPBE+D3, with spin. That is revPBE, a GGA functional, with the D3(BJ) correction for dispersion forces. DFT starts from a learned potential's guess (PET-MAD or PET-OMat) where that lies near the starting structure, and from the starting structure too where the guess goes far. A few collinear magnetic orders are tried wherever a moment survives, and the relaxation keeps the starting symmetry unless such an order lowers it. All this is at 0 K, for perfectly ordered crystals, without zero-point energy, spin–orbit coupling or a Hubbard U.", "caveats": ["Holding 4f in the core can leave false steps in formation energy against La and Lu, which keep it in the valence. We haven't measured them in revPBE+D3. A frozen 4f shell overstates the lanthanides' contraction. In our r²SCAN tests against measured cells, insulators' volumes were typically 2% too large with Pr or Nd and 1 to 2% too small with Dy to Tm, against 0.5% too large with Y, La or Lu.", "Our PAW files hold the 4f electrons of Sm in the core, as those of a trivalent ion, so its 4f moments and levels are left out unless a method treats that shell by name."]}, "notes": ["Sm is calculated as trivalent, with its 4f electrons held in the core, so their moment and levels are left out. Its PAW file is pslibrary's, regenerated by Quantum ESPRESSO 7.5's atomic code with an added f projector that was set by agreement with VASP.", "Holding 4f in the core can leave false steps in formation energy against La and Lu, which keep it in the valence. We haven't measured them in revPBE+D3. A frozen 4f shell overstates the lanthanides' contraction. In our r²SCAN tests against measured cells, insulators' volumes were typically 2% too large with Pr or Nd and 1 to 2% too small with Dy to Tm, against 0.5% too large with Y, La or Lu."], "structure": {"cell": {"a": 6.374, "b": 6.914, "c": 8.078, "beta": 126.18}, "sites": [["Sm", "4e", 0.1841, 0.1557, 0.2816], ["P", "4e", 0.3119, 0.6612, 0.1983], ["O", "4e", 0.1199, 0.6639, 0.6171], ["O", "4e", 0.1877, 0.503, 0.251], ["O", "4e", 0.3412, 0.6022, 0.0274], ["O", "4e", 0.4059, 0.2096, 0.1201]], "relaxed_in": "revPBE+D3", "starting_structure": "a measured one from the Crystallography Open Database", "before_relaxation": {"space_group": "P2_1/c", "cell": {"a": 6.365, "b": 6.888, "c": 8.049, "beta": 126.3}, "sites": [["Sm", "4e", 0.1834, 0.1564, 0.2815], ["P", "4e", 0.3096, 0.6618, 0.1966], ["O", "4e", 0.1186, 0.6659, 0.6178], ["O", "4e", 0.1906, 0.502, 0.2501], ["O", "4e", 0.3354, 0.6025, 0.0252], ["O", "4e", 0.4104, 0.2125, 0.1217]]}}, "values": {"volume_Å3_per_atom": 11.97, "density_g_per_cm3": 5.67, "formation_energy_eV_per_atom": -2.957, "band_gap_eV": 5.88, "least_direct_gap_eV": 5.93, "magnetic_order_without_4f_moments": "none"}, "measured": ["Measured at an unlisted temperature: a = 6.365 Å, b = 6.888 Å, c = 8.049 Å and β = 126.30° (Ni et al., American Mineralogist 80, 21, 1995; COD 9001651). The relaxed volume is 1.0% larger. In the measured cell, the relaxed fractional coordinates put every atom within 0.04 Å of its measured place."], "notes_on_the_results": {"notes": ["Relaxed SmPO₄: space group P2_1/c, 24 atoms in the primitive cell, 11.97 Å³ per atom, 5.67 g/cm³", "Neighbours: Sm has 9 O at 2.40 to 2.80 Å [1 more O at 3.22 Å]. P has 4 O (1 at 1.54, 2 at 1.55 and 1 at 1.56 Å). O1 has 1 P at 1.56 Å and 3 Sm (1 at 2.48, 1 at 2.60 and 1 at 2.80 Å). O2 has 1 P at 1.55 Å and 2 Sm at 2.42 and 2.46 Å. O3 has 1 P at 1.55 Å and 2 Sm at 2.40 and 2.48 Å. O4 has 1 P at 1.54 Å and 2 Sm at 2.40 and 2.45 Å. The shortest Sm–P distance is 3.12 Å.", "Formation energy: −2.957 eV per atom, from rhombohedral Sm (space group R-3m), black P (space group Cmce; measured enthalpies start from red P or else from white P, which lies higher) and O₂ molecules.", "Magnetism: no moments survive from a start with parallel spins. Sm's 4f moment is left out, since its 4f electrons are held in the core.", "Band gap (revPBE+D3): 5.88 eV, indirect, from the zone-boundary point k = (0.5, 0, 0) to Γ. The least direct gap is 5.93 eV, at Γ. Here k is in the reciprocal axes of the conventional cell."]}, "run_times": {"this_calculation": ["The learned potential PET-OMat, first guess at the structure, which DFT may not use (24 atoms): 10 s on 4 vCPUs (AMD EPYC).", "Our DFT code, revPBE+D3 single point (24 atoms, 36 k-points, spin-polarised): 12 s on 4 vCPUs (AMD EPYC).", "Our DFT code, revPBE+D3 single point (24 atoms, 144 k-points): 13 s on 16 vCPUs (Intel Xeon).", "Our DFT code, revPBE+D3 relaxation (24 atoms, 36 k-points, 7 steps): 21 s on 16 vCPUs (Intel Xeon).", "Our DFT code, revPBE+D3 single point with band energies (24 atoms, 36 k-points, bands at 98 k-points): 21 s on 16 vCPUs (Intel Xeon).", "Our DFT code, revPBE+D3 single point with band energies (24 atoms, 36 k-points, bands at 10 k-points): 10 s on 4 vCPUs (AMD EPYC).", "s-dftd3, D3 dispersion energies at several volumes (24 atoms): 2 s on 4 vCPUs (AMD EPYC).", "Together these used 17 vCPU-minutes."]}}